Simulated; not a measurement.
{"material": "amorphous Fe₄₉Co₃₁B₂₀", "nominal_atomic_percent": {"B": 20.0, "Co": 31.0, "Fe": 49.0}, "how_its_cells_were_made": "The learned potential PET-OMat-S 1.0 cooled 4 melts of about 100 atoms (starting temperature 2400 to 2800 K) at 67 to 78 K/ps, with its pressure corrected to DFT's, to 45% of their starting temperature, and then to 300 K in a few ps. VASP, in r²SCAN at one k-point, with collinear spin from a ferromagnetic start, then relaxed each glass's atoms and volume at 0 K. So fast a quench leaves more disorder than a real glass has, and the composition may really crystallise or unmix.", "cell": "Number 4 of 4. One cell's values scatter about the glass's.", "atoms_in_the_cell": {"B": 20, "Co": 32, "Fe": 50}, "structure": {"method": "A learned potential's quench, relaxed in r²SCAN by VASP.", "cubic_cell_side_angstrom": 10.171, "positions_angstrom": {"B": [[0.78, 1.9, 6.73], [1.3, 9.72, 9.05], [9.78, 9.33, 9.53], [6.27, 0.63, 0.84], [8.59, 8.06, 3.42], [9.15, 1.16, 2.08], [4.69, 2.24, 5.29], [4.12, 9.21, 4.01], [2.12, 3.72, 2.0], [6.35, 5.63, 7.99], [9.44, 3.96, 9.77], [4.87, 9.21, 8.26], [7.89, 0.76, 4.44], [2.83, 4.11, 8.06], [8.73, 5.47, 6.45], [1.47, 6.86, 4.34], [0.11, 4.15, 3.49], [7.08, 2.21, 0.33], [3.71, 6.64, 6.62], [0.19, 6.63, 1.04]], "Co": [[2.92, 8.72, 8.3], [6.25, 9.21, 6.79], [8.93, 3.27, 6.5], [0.56, 0.2, 0.91], [10.02, 7.96, 5.0], [7.35, 6.78, 2.33], [3.99, 4.31, 2.16], [6.82, 2.71, 4.79], [0.37, 4.55, 1.55], [5.03, 7.21, 8.03], [2.65, 9.43, 0.65], [7.08, 1.82, 2.47], [3.62, 8.21, 2.39], [8.69, 2.98, 1.25], [5.16, 2.48, 0.79], [6.46, 4.38, 1.5], [6.53, 8.8, 9.26], [1.9, 7.42, 6.35], [3.6, 6.78, 4.38], [9.66, 0.3, 5.93], [7.86, 9.01, 5.17], [8.4, 5.05, 8.38], [4.33, 0.74, 7.24], [1.97, 5.06, 3.55], [4.87, 0.26, 2.36], [4.56, 5.16, 9.92], [0.59, 2.53, 0.05], [4.57, 4.86, 7.38], [2.34, 0.23, 2.81], [2.4, 1.23, 9.06], [4.41, 4.24, 5.04], [4.09, 8.67, 6.02]], "Fe": [[7.6, 7.21, 7.24], [0.57, 5.48, 9.56], [7.59, 1.24, 6.51], [2.69, 6.17, 8.55], [8.38, 2.49, 8.78], [1.24, 1.15, 4.76], [6.61, 6.51, 9.92], [7.52, 9.74, 2.68], [8.21, 4.45, 3.25], [4.14, 7.72, 10.14], [9.05, 8.32, 1.28], [5.84, 0.38, 4.68], [3.51, 0.7, 4.93], [2.49, 3.94, 10.1], [6.93, 4.66, 6.15], [9.83, 6.34, 2.98], [5.73, 2.75, 6.97], [4.18, 2.7, 8.84], [1.96, 0.11, 6.85], [6.37, 1.07, 8.79], [0.21, 6.21, 7.43], [9.11, 2.3, 3.95], [8.28, 9.69, 8.03], [8.33, 0.46, 0.35], [6.45, 3.86, 9.2], [0.07, 5.52, 5.17], [9.88, 9.88, 3.41], [5.63, 6.64, 5.81], [6.02, 8.6, 1.28], [8.5, 5.5, 0.75], [1.2, 7.83, 9.89], [0.78, 2.17, 2.52], [2.93, 1.88, 1.23], [10.15, 1.0, 8.42], [7.94, 6.55, 4.8], [5.9, 8.06, 3.83], [4.48, 0.26, 9.92], [2.79, 2.86, 3.93], [4.97, 6.4, 1.87], [2.42, 6.12, 1.28], [0.76, 3.6, 7.99], [0.77, 3.34, 5.23], [1.21, 8.09, 2.36], [8.96, 7.39, 9.25], [2.39, 5.03, 6.12], [0.21, 8.67, 7.47], [5.01, 2.51, 3.21], [2.02, 8.91, 4.57], [5.95, 5.28, 3.75], [2.89, 2.64, 6.56]]}}, "density": {"method": "The volume that VASP's r²SCAN gave after the learned potential's quench.", "known_error": "Against 31 measured amorphous metals it was 3% high on average, and its root-mean-square error in a change was 9%.", "g_per_cm3": 7.72}}